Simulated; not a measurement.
{"formula": "Ca2Pt3CuSb4", "space_group": "P-4m2", "property": "optical response and colour of a metal", "method": {"name": "r²SCAN", "program": "dft", "known_error": "In our tests on 21 metals, its reflectance near 633 nm missed the measured one by 4 percentage points in the median, but by 19 to 28 in copper, TiN and AuAl₂, and in an earlier test by 38 in VN."}, "notes": ["The spectrum is that of independent particles, without local fields or spin–orbit coupling. The free electrons' damping isn't calculated, but taken as 0.1 eV. The transitions between bands are smeared by 0.1 eV, and their lifetimes, which would smooth peaks and dips, are left out.", "A reflectance is a flat surface's at normal incidence, and the colour is that of its mirror reflection in daylight. They and ε are means over polarisations. The film is free-standing and has that mean ε, and the sunlight is AM1.5G. The sphere is far smaller than the wavelength, and a value for a range is a mean over photon energy. The dip is the lowest clear local minimum from 390 to 750 nm, and its place is only rough.", "The lowest plasmon is taken as the first energy at which ε₁ rises through zero with an ε₂ under 2, or under 5 if that zero is sharp. The strongest peak of energy loss can lie far higher. Over 8 eV ε₁ often grazes zero, so the plasmon can be many eV wide, and another zero could have counted. Its energy hasn't been tested against measurement."], "structure": {"cell": {"a": 4.527, "c": 10.932}, "sites": [["Ca", "2g", 0, 0.5, 0.2316], ["Pt", "1a", 0, 0, 0], ["Pt", "2g", 0, 0.5, 0.6317], ["Cu", "1b", 0.5, 0.5, 0], ["Sb", "1c", 0.5, 0.5, 0.5], ["Sb", "1d", 0, 0, 0.5], ["Sb", "2g", 0, 0.5, 0.8698]], "relaxed_in": "r²SCAN", "starting_structure": "a calculated one from the Alexandria database"}, "values": {"unscreened_plasma_energy_of_free_electrons_eV": 4.12, "least_unscreened_plasma_energy_over_polarisations_eV": 3.52, "polarisation_of_plasmon_and_onset": "across c", "lowest_plasmon_eV": 14.23, "interband_onset_eV": null, "reflectance_percent": {"450 nm": 41, "550 nm": 34, "633 nm": 45, "650 nm": 49}, "permittivity_at_633_nm": {"ε1": -2.0, "ε2": 8.0}, "dip_in_reflectance": {"wavelength_nm": 540, "reflectance_percent": 34}, "interband_ε2": {"0.5 eV": 63, "0.75 eV": 43, "1 eV": 25, "1.25 eV": 21, "1.5 eV": 16, "2 eV": 7.6, "3 eV": 12, "5 eV": 7.8}, "plasmonic_quality_−ε1/ε2_at_633_nm": 0.26, "colour_CIELAB": {"L*": 67, "a*": 8, "b*": -4, "C*": 9}, "sunlight_absorbed_by_an_opaque_piece_percent": 44, "daylight_through_a_10_nm_film_percent": 46, "width_of_hyperbolic_range_eV": 0.0, "absorption_of_a_small_sphere_in_water_um2_per_um3": {"400 to 700 nm": 20, "700 to 1350 nm": 7.7}, "mean_interband_ε2_from_800_to_2500_nm": 31}, "ground_state": {"method": "r²SCAN", "program": "dft", "energy_above_hull_meV_per_atom": 113, "magnetic_order": "none"}, "notes_on_the_results": {"notes": ["The free electrons' plasma energy is 4.12 eV (4.4 across c and 3.5 along c). The plasmon is given for light polarised across c, where the crystal conducts best. That polarisation's ε₁ first rises through zero at 2.07 eV, but with an ε₂ of 8.0 that is too damped to count as a plasmon. The lowest zero that is sharp, or has little loss, is the plasmon at 14.23 eV.", "Up to 8 eV, the mean ε₂ of the transitions between bands has a local peak of 12 at 2.9 eV. For light polarised across c, the ε₂ of the transitions between bands is already over 1 at 0.3 eV, the lowest energy that is looked at, so no onset is given. A clear window, in which it stays under 1 just above the plasmon, is looked for only where the plasmon lies under 5 eV.", "At 633 nm, depending on the polarisation, it reflects 46% across c and 43% along c, a contrast of 4 points by the unrounded values.", "Between 0.5 and 5 eV, a small sphere of it in water absorbs with its most prominent peak at 1.96 eV, where its cross-section for each volume is 25 μm² per μm³ and ε is −2.5 + 7.7i for the polarisation that absorbs most. By 5 eV that cross-section has risen further, to 52. The sphere's plasmon needs ε₁ near −3.5 and a small ε₂.", "From 5.11 eV to 5.79 eV, ε₁ is negative for one polarisation and positive for another, and that is the widest of several such stretches. But to count as hyperbolic it has to be larger in size than ε₂ in both, and no such range is 0.05 eV wide. Within that stretch it comes nearest at 5.68 eV, where ε is 0.58 + 7.7i across c and −0.68 + 6.6i along c."]}, "run_times": {"this_property": ["r²SCAN single point with independent-particle optics (10 atoms, 256 k-points, 128-point k-mesh for the optics, 167 bands, k·p interpolation between the k-points): 2.0 min on 4 vCPUs (Intel Xeon)."]}}